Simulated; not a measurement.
{"formula": "CaLaZn4", "space_group": "Imm2", "property": "orbital make-up of the electronic states", "method": {"name": "r²SCAN, with Löwdin's projections of the states", "program": "our DFT code", "known_error": "In our tests on 61 crystals, our DFT code and VASP agreed within 0.05 eV on a centre and 1 point on a share nine times in ten, but another choice of orbitals often changes a share by 10 to 60% of itself, and typically moves a centre by 0.1 eV, or by 0.3 for an early metal's d and 0.7 for a metal's p."}, "notes": ["Our DFT code projects the states on free atoms' orbitals, made orthogonal by Löwdin's method, and our own script averages over energy, so counts and shares are approximate.", "A shell's centre is the mean energy of the middle 80% of its filled states, over all its element's atoms, and its marks are the means around their 10% and 90% points. Its count includes its share of the bonds, so a formally empty shell has one too.", "In our tests against measurement (in arXiv:1505.05245 and arXiv:2007.11150), r²SCAN put the d states of Zn and Cd 1.6 to 3.2 eV too high.", "Energies are from the Fermi level, and states are counted down to −12 eV, or −17 for La 5d and Zn 3d. A shell may have gaps between its marks, so its centre is a mean and needn't be a level. Weight in a distant band can pull a mark far out, and the centre too.", "Densities of states are of both spins, and are converged to about 5%, except beside narrow peaks and in dips. Those at the Fermi level are averaged over about 0.1 eV, so beside a steep edge they take in its tail.", "The empty d shell of Ca is projected on for the shares, and not for the counts.", "The d shells of Ca and La are wide enough to take in part of the neighbours' states, so their weight in the filled states and at the Fermi level can be too high.", "The f shell of La is empty in the free atom, so its count is mixed in from other states, and its weight in the filled states and at the Fermi level depends much on the projection."], "caution": "Some of these results are doubtful; see the notes after them.", "values": {"filled_shells": {"La 5d": {"electrons_per_atom": 3.1, "centre_eV": -1.83, "lower_mark_eV": -5.4, "upper_mark_eV": -0.2}, "La 4f": {"electrons_per_atom": 0.2, "centre_eV": -1.1, "lower_mark_eV": -4.6, "upper_mark_eV": -0.1}, "Zn 3d": {"electrons_per_atom": 10.0, "centre_eV": -7.23, "lower_mark_eV": -7.6, "upper_mark_eV": -6.9}}, "states_at_the_fermi_level_per_eV_per_atom": 0.76, "mean_states_per_eV_per_atom_in_ranges_from_the_fermi_level": {"−1.5 to 0 eV": 0.55, "−0.3 to 0 eV": 0.63, "0 to 0.3 eV": 0.61, "0 to 1.5 eV": 0.55}, "shares_at_the_fermi_level_percent": {"La 5d": 32, "Ca 3d": 15, "La 4f": 4, "Zn 3d": 1, "the rest": 49}, "states_at_the_fermi_level_per_eV_per_atom_of_its_element": {"Ca 3d": 0.69, "La 5d": 1.43, "La 4f": 0.17, "Zn 3d": 0.009}}, "structure": {"cell": {"a": 4.599, "b": 7.463, "c": 7.543}, "sites": [["Ca", "2a", 0, 0, 0], ["La", "2b", 0, 0.5, 0.081], ["Zn", "4d", 0, 0.1906, 0.3701], ["Zn", "4d", 0, 0.3021, 0.6999]], "relaxed_in": "r²SCAN", "starting_structure": "a calculated one from the Open Quantum Materials Database"}, "ground_state": {"method": "r²SCAN", "program": "our DFT code", "energy_above_hull_meV_per_atom": 0, "magnetic_order": "none"}, "notes_on_the_results": {"notes": ["Within 1.5 eV of the Fermi level the density of states, per eV and atom and averaged over about 0.1 eV, is highest (1.01) at +1.25 eV. Within 1.5 eV of the Fermi level it is lowest (0.28) at +0.90 eV.", "The rest of the states lies in shells that aren't named, such as most elements' outer s, or in no orbital, as between the atoms. At the Fermi level it is so large that the named shells are a poor description. Most metals' empty p shells aren't projected on, so their neighbours' counts and shares take in part of that weight."]}, "run_times": {"this_property": ["Our DFT code, r²SCAN single point with density of states, 2 runs (6 atoms, 9×9×9 k-mesh, 17×17×17 k-mesh for the density of states): 41 to 47 s each on 16 vCPUs (AMD EPYC).", "Of these, the runs added for the analysis of the shells (methods run: r²SCAN) used 13 vCPU-minutes.", "Of these, the runs added for the analysis of the Fermi level (methods run: r²SCAN) used 11 vCPU-minutes.", "A calculation may also rest on runs that weren't added for it."]}}